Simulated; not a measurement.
{"formula": "ScZrC", "space_group": "C2/m", "property": "optical response and colour of a metal", "method": {"name": "r²SCAN", "program": "our DFT code", "known_error": "In our tests on 21 metals, its reflectance near 633 nm missed the measured one by 4 percentage points in the median, but by 19 to 28 in copper, TiN and AuAl₂, and in an earlier test by 38 in VN."}, "notes": ["The spectrum is that of independent particles, without local fields or spin–orbit coupling. The free electrons' damping isn't calculated, but taken as 0.1 eV. The transitions between bands are smeared by 0.1 eV, and their lifetimes, which would smooth peaks and dips, are left out.", "A reflectance is a flat surface's at normal incidence, and the colour is that of its mirror reflection in daylight. They and ε are means over polarisations. The film is free-standing and has that mean ε, and the sunlight is AM1.5G. The sphere is far smaller than the wavelength, and a value for a range is a mean over photon energy. The dip is the lowest clear local minimum from 390 to 750 nm, and its place is only rough.", "The lowest plasmon is taken as the first energy at which ε₁ rises through zero with an ε₂ under 2, or under 5 if that zero is sharp. The strongest peak of energy loss can lie far higher. Over 8 eV ε₁ often grazes zero, so the plasmon can be many eV wide, and another zero could have counted. Its energy hasn't been tested against measurement."], "structure": {"cell": {"a": 11.074, "b": 3.329, "c": 5.769, "beta": 100.45}, "sites": [["Sc", "4i", 0.1158, 0, 0.3762], ["Zr", "4i", 0.3868, 0, 0.1304], ["C", "2a", 0, 0, 0], ["C", "2d", 0, 0.5, 0.5]], "relaxed_in": "r²SCAN", "starting_structure": "a calculated one from the Alexandria database"}, "values": {"unscreened_plasma_energy_of_free_electrons_eV": 3.07, "least_unscreened_plasma_energy_over_polarisations_eV": 1.76, "polarisation_of_plasmon_and_onset": "in the direction in which the crystal conducts best", "lowest_plasmon_eV": 15.46, "interband_onset_eV": null, "reflectance_percent": {"450 nm": 30, "550 nm": 35, "633 nm": 40, "650 nm": 42}, "permittivity_at_633_nm": {"ε1": 0.59, "ε2": 9.8}, "dip_in_reflectance": {"wavelength_nm": 440, "reflectance_percent": 29}, "interband_ε2": {"0.5 eV": 21, "0.75 eV": 19, "1 eV": 25, "1.25 eV": 20, "1.5 eV": 17, "2 eV": 9.5, "3 eV": 6.9, "5 eV": 8.2}, "colour_CIELAB": {"L*": 66, "a*": 2, "b*": 7, "C*": 7}, "sunlight_absorbed_by_an_opaque_piece_percent": 53, "daylight_through_a_10_nm_film_percent": 45, "width_of_hyperbolic_range_eV": 0.0, "absorption_of_a_small_sphere_in_water_um2_per_um3": {"400 to 700 nm": 20, "700 to 1350 nm": 7.6}, "mean_interband_ε2_from_800_to_2500_nm": 20}, "ground_state": {"method": "r²SCAN", "program": "our DFT code", "energy_above_hull_meV_per_atom": 50, "magnetic_order": "none"}, "repeats": [{"of": "a metal's optical spectrum", "report": ["Where the record gives no value, any figure that this repeat has for it isn't a value either.", "Optical spectrum by independent particles, in VASP with r²SCAN, on the structure that r²SCAN relaxed in our DFT code, without local fields or spin–orbit coupling. It takes from our DFT code what the highest bands add to ε₁. The free electrons' damping isn't calculated, but taken as 0.1 eV. VASP smears the transitions by 0.25 eV, against 0.1 in our DFT code, so more of the lowest ones' absorption can show at 0.5 eV.", "The free electrons' plasma energy is 2.93 eV (3.6 along b, 3.1 at 4° from c and 1.7 nearly perpendicular to the bc plane). The plasmon is given for light polarised in the direction in which the crystal conducts best. That polarisation's ε₁ first rises through zero at 1.94 eV, but with an ε₂ of 7.5 that is too damped to count as a plasmon. The lowest zero that is sharp, or has little loss, is the plasmon at 15.46 eV.", "The transitions between bands give a mean ε₂ of 30 at 0.5 eV, 23 at 1 eV, 9.8 at 2 eV, 7.3 at 3 eV and 8.0 at 5 eV. Up to 8 eV, it has a peak of 9.2 at 3.9 eV. For light polarised in the direction in which the crystal conducts best, their ε₂ is already over 1 at 0.3 eV, the lowest energy that is looked at, so no onset is given. A clear window, in which it stays under 1 just above the plasmon, is looked for only where the plasmon lies under 5 eV.", "At 633 nm (1.96 eV) the mean ε is 0.37 + 10i, which carries no surface plasmon at this wavelength, so that the quality −ε₁/ε₂ counts as 0, and a flat surface reflects 42%, as a mean over polarisations. By axis, ε is −1.1 + 8.6i at 10° from c, 0.21 + 7.4i along b and 2.0 + 15i at 21° from a. With the polarisation, the reflectance runs from 37 to 47%, a contrast of 10 points.", "It reflects 30% at 450 nm, 35% at 550 nm and 44% at 650 nm, with a dip to 30% at 440 nm. In daylight that is a lightness L* of 67, with a* = 3 (red is positive and green negative) and b* = 7 (yellow is positive and blue negative), for a chroma of 8.", "An opaque piece absorbs 54% of sunlight (AM1.5G), and a free film 10 nm thick, with its ε averaged over directions, would pass 45% of daylight.", "A sphere of it in water, far smaller than the wavelength, has a cross-section for absorption, in μm² for each μm³, of 20 from 400 to 700 nm and 7.7 from 700 to 1350 nm, as means over photon energy. It has no strong, clear peak between 0.5 and 5 eV, but rises to 48 by 5 eV. The sphere's plasmon needs ε₁ near −3.5 and a small ε₂.", "From 800 to 2500 nm the transitions between bands give a mean ε₂ of 22. Within that range their ε₂ is 30 at 0.5 eV, 23 at 0.75 eV, 23 at 1 eV, 21 at 1.25 eV and 16 at 1.5 eV.", "From 0.3 eV, the lowest energy that is looked at, to 2.07 eV, ε₁ is negative for one polarisation and positive for another, and that is the widest of several such stretches. But to count as hyperbolic it has to be larger in size than ε₂ in both, and no such range is 0.05 eV wide. Within that stretch it comes nearest at 0.62 eV, where ε is −23 + 33i along b and 12 + 17i perpendicular to the bc plane.", "These values are from the mean of the spectra on several k-meshes, whose plasma energies are 2.9, 2.9 and 2.9 eV."]}], "notes_on_the_results": {"notes": ["The free electrons' plasma energy is 3.07 eV (3.7 along b, 3.4 at 5° from c and 1.8 nearly perpendicular to the bc plane). The plasmon is given for light polarised in the direction in which the crystal conducts best. That polarisation's ε₁ first rises through zero at 1.91 eV, but with an ε₂ of 6.8 that is too damped to count as a plasmon. The lowest zero that is sharp, or has little loss, is the plasmon at 15.46 eV.", "Up to 8 eV, the mean ε₂ of the transitions between bands has local peaks of 26 at 1.0 eV and 9.3 at 4.0 eV. For light polarised in the direction in which the crystal conducts best, the ε₂ of the transitions between bands is already over 1 at 0.3 eV, the lowest energy that is looked at, so no onset is given. A clear window, in which it stays under 1 just above the plasmon, is looked for only where the plasmon lies under 5 eV.", "At 633 nm, by axis, ε is −0.37 + 8.4i at 19° from c, 0.63 + 6.8i along b and 1.5 + 14i at 29° from a. Depending on the polarisation, the reflectance runs from 34 to 48%, a contrast of 14 points.", "The absorption of a small sphere of it in water has no strong, clear peak between 0.5 and 5 eV, but rises to 48 μm² per μm³ by 5 eV. The sphere's plasmon needs ε₁ near −3.5 and a small ε₂.", "From 0.41 eV to 2.00 eV, ε₁ is negative for one polarisation and positive for another, and that is the widest of several such stretches. But to count as hyperbolic it has to be larger in size than ε₂ in both, and no such range is 0.05 eV wide. Within that stretch it comes nearest at 0.64 eV, where ε is −21 + 25i along b and 12 + 14i nearly perpendicular to the bc plane."]}, "run_times": {"this_property": ["Our DFT code, r²SCAN single point with independent-particle optics (6 atoms, 648 k-points, 324-point k-mesh for the optics, 80 bands, k·p interpolation between the k-points): 63 s on 4 vCPUs (AMD EPYC)."]}}